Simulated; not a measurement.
{"series": "Se on N's site in AlN, at each charge, as a scatterer of heat", "what_changes": "the charge", "about": "These values are gathered from the members' own records, and the series may have further members that aren't given here. A pair of members is compared in the methods that have both. The methods disagree on it if two put it in opposite orders, each by more than any stated margin, and it's otherwise too close to tell if one is within that margin. Signs are counted likewise. A percentage is null where the mean size is within the margin. Agreement between methods doesn't show that they're right.", "quantities": [{"quantity": "the thermal resistivity that 1e20 defects per cm³ add at 300 K, in m K/kW", "methods_and_checks": ["Each value is from VASP's force constants in that method, our T-matrix for one defect, and phono3py's Boltzmann equation, with our own sum over the three lowest branches. HSE06 and PBEsol take part of their force constants from r²SCAN, so the three aren't independent. Scattering by free carriers is left out, and for dopants that give them the measured added resistivity is typically four times r²SCAN's. For other impurities r²SCAN's is typically off by a factor of 1.6, either way. Both missed our pass mark of 1.5. Defects nearly always lower the conductivity, so the tally of signs says little here."], "members": [{"member": "a charge of +1", "r²SCAN": 4.92, "HSE06": 4.97, "PBEsol": 5.51}, {"member": "a charge of −1", "r²SCAN": 6.12, "HSE06": 6.16, "PBEsol": 6.87}], "agreement": {"all methods": {"on_each_member's_sign": {"agree": 2, "disagree": 0}, "on_each_pair's_order": {"agree": 1, "disagree": 0}}, "HSE06 against r²SCAN": {"on_each_member's_sign": {"agree": 2, "disagree": 0}, "on_each_pair's_order": {"agree": 1, "disagree": 0}, "mean_difference": 0.045, "mean_absolute_difference_as_percent_of_the_mean_size": 0.8, "mean_absolute_difference_in_changes_between_members_as_percent_of_their_mean_size": 0.8}, "PBEsol against r²SCAN": {"on_each_member's_sign": {"agree": 2, "disagree": 0}, "on_each_pair's_order": {"agree": 1, "disagree": 0}, "mean_difference": 0.67, "mean_absolute_difference_as_percent_of_the_mean_size": 12.1, "mean_absolute_difference_in_changes_between_members_as_percent_of_their_mean_size": 13.3}}}, {"quantity": "the fall in the conductivity, as a mean over directions, at 300 K with 1e20 defects per cm³, in per cent", "methods_and_checks": ["Each value is from VASP's force constants in that method, our T-matrix for one defect, and phono3py's Boltzmann equation, with our own sum over the three lowest branches. HSE06 and PBEsol take part of their force constants from r²SCAN, so the three aren't independent. Scattering by free carriers is left out, and for dopants that give them the measured added resistivity is typically four times r²SCAN's. For other impurities r²SCAN's is typically off by a factor of 1.6, either way. Both missed our pass mark of 1.5. Defects nearly always lower the conductivity, so the tally of signs says little here."], "members": [{"member": "a charge of +1", "r²SCAN": 62.5, "HSE06": 62.4, "PBEsol": 62.9}, {"member": "a charge of −1", "r²SCAN": 67.5, "HSE06": 67.3, "PBEsol": 67.9}], "agreement": {"margin": 1.0, "all methods": {"on_each_member's_sign": {"agree": 2, "disagree": 0}, "on_each_pair's_order": {"agree": 1, "disagree": 0}}, "HSE06 against r²SCAN": {"on_each_member's_sign": {"agree": 2, "disagree": 0}, "on_each_pair's_order": {"agree": 1, "disagree": 0}, "mean_difference": -0.15, "mean_absolute_difference_as_percent_of_the_mean_size": 0.2, "mean_absolute_difference_in_changes_between_members_as_percent_of_their_mean_size": 2.0}, "PBEsol against r²SCAN": {"on_each_member's_sign": {"agree": 2, "disagree": 0}, "on_each_pair's_order": {"agree": 1, "disagree": 0}, "mean_difference": 0.4, "mean_absolute_difference_as_percent_of_the_mean_size": 0.6, "mean_absolute_difference_in_changes_between_members_as_percent_of_their_mean_size": 0.0}}}, {"quantity": "the guest's mean stiffness against being moved alone, as a change in per cent from that of the atom that it replaces", "methods_and_checks": ["Each value is from VASP's force constants in that method, our T-matrix for one defect, and phono3py's Boltzmann equation, with our own sum over the three lowest branches. HSE06 and PBEsol take part of their force constants from r²SCAN, so the three aren't independent. Scattering by free carriers is left out, and for dopants that give them the measured added resistivity is typically four times r²SCAN's. For other impurities r²SCAN's is typically off by a factor of 1.6, either way. Both missed our pass mark of 1.5."], "members": [{"member": "a charge of +1", "r²SCAN": -11.0, "HSE06": -12.0, "PBEsol": -13.0}, {"member": "a charge of −1", "r²SCAN": -17.0, "HSE06": -17.0, "PBEsol": -18.0}], "agreement": {"margin": 2.0, "all methods": {"on_each_member's_sign": {"agree": 2, "disagree": 0}, "on_each_pair's_order": {"agree": 1, "disagree": 0}}, "HSE06 against r²SCAN": {"on_each_member's_sign": {"agree": 2, "disagree": 0}, "on_each_pair's_order": {"agree": 1, "disagree": 0}, "mean_difference": -0.5, "mean_absolute_difference_as_percent_of_the_mean_size": 3.6, "mean_absolute_difference_in_changes_between_members_as_percent_of_their_mean_size": 16.7}, "PBEsol against r²SCAN": {"on_each_member's_sign": {"agree": 2, "disagree": 0}, "on_each_pair's_order": {"agree": 1, "disagree": 0}, "mean_difference": -1.5, "mean_absolute_difference_as_percent_of_the_mean_size": 10.7, "mean_absolute_difference_in_changes_between_members_as_percent_of_their_mean_size": 16.7}}}]}